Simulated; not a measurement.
{"formula": "MnTaO4", "space_group": "P2/c", "property": "surface energy and band edges", "of": {"face": "(0 1 1)", "termination": "O, with Mn at 0.19 Å beneath it as cut"}, "method": {"name": "r²SCAN+U (U = 1.7 eV on Mn) on a slab, with HSE06 for the band edges that are marked so", "program": "dft", "known_error": "Magnets with a gap are untested, and on ten faces of other crystals ionisation energies were on average 0.8 eV too low in r²SCAN and 0.4 eV off in HSE06, and up to 1.7 and 1.1 too low. No slab in those tests had a U."}, "notes": ["The slab was started in the crystal's magnetic order, and no other was tried at the face.", "The moments are sizes, for each element's outermost atoms, however deep those lie. Each is within a sphere whose radius is about 0.4 of its atom's shortest bond, so a change in that bond at the face changes the value by that alone.", "The cut breaks 11.4 Mn–O (1.89 to 2.06 Å) and 5.7 Ta–O (2.09 Å) bonds per nm², for the two new faces together.", "The slab is bare and stoichiometric. A learned potential (PET-OMat) chose its cut and starting positions, from which r²SCAN+U relaxed it, with its middle held. A reconstruction may have been missed.", "The values leave out spin–orbit coupling.", "The remaining notes are on the crystal's structure and ground state.", "In our tests on oxides, the gap in r²SCAN with a U missed measured ones by 0.5 eV on average, and was about as often too wide as too narrow.", "r²SCAN+U can choose the wrong magnetic order, or give one to a crystal that really has none."], "caution": "Some of these results are doubtful; see the notes after them.", "structure": {"cell": {"a": 4.653, "b": 5.695, "c": 4.977, "beta": 92.21}, "sites": [["Mn", "2e", 0, 0.1575, 0.25], ["Ta", "2f", 0.5, 0.6681, 0.25], ["O", "4g", 0.2277, 0.124, 0.5714], ["O", "4g", 0.2779, 0.3866, 0.072]], "relaxed_in": "r²SCAN+U (U = 1.7 eV on Mn)", "starting_structure": "a calculated one from the Alexandria database", "slab": {"atoms": 120, "thickness_A": 18.7, "surface_cell": {"a": 7.56, "b": 9.31, "gamma": 88.5}}}, "values": {"surface_energy_J_per_m2": 1.12, "ionisation_energy_eV": 6.0, "electron_affinity_eV": 5.07, "ionisation_energy_hse06_eV": 6.76, "electron_affinity_hse06_eV": 4.5, "gap_at_face_eV": 0.93, "tensile_surface_stress_averaged_over_directions_N_per_m": 0.1, "outer_atoms_move_out_from_slab_middle_A": {"O": -0.11}, "moment_within_spheres_of_topmost_atoms_μB": {"Mn": 3.19}, "their_moment_within_spheres_in_the_crystal_μB": {"Mn": 3.32}}, "ground_state": {"method": "r²SCAN+U", "program": "dft", "energy_above_hull_meV_per_atom": 8, "magnetic_order": "antiferromagnetic"}, "notes_on_the_results": {"notes": ["Relaxing moves O atoms by up to 1.1 Å, so the values are of a face that has rearranged, and may no longer end as it was cut.", "In HSE06 the crystal and the slab may have their open shells in different states, so its band edges are less sure.", "In the slab's middle, the orbitals that have a U started from the crystal's own filling. Near its faces they went on from a thinner slab's, which had started from that too. The free atoms were slightly shaken. Some or all of the outer Mn ions ended in another filling than the crystal's. The outer ions' other fillings weren't searched, and one may lie lower.", "The remaining notes are on the crystal's structure and ground state.", "The crystal lies 8 meV per atom above another structure of this formula, one from the Materials Project in space group P-1."]}, "run_times": {"this_property": ["The learned potential PET-OMat, first guess at the structure, which DFT may not use (24 atoms): 10 s on 4 vCPUs (AMD EPYC).", "The learned potential PET-OMat, screening and relaxations of candidate slabs, 4 runs: from 2.0 min (at most 96 atoms, 1 face) to 6.2 min (at most 96 atoms, 10 faces) on 16 vCPUs, summing to 14 min.", "r²SCAN+U relaxation in a fixed cell, 9 runs (spin-polarised): from 69 s (48 atoms, 15 k-points, cell with vacuum, 6 steps) to 7.5 min (120 atoms, 9 k-points, cell with vacuum, 11 steps) on 16 vCPUs, summing to 33 min.", "r²SCAN+U single point, 12 runs (spin-polarised): from 14 s (24 atoms, 144 k-points) to 5.8 min (144 atoms, 12 k-points, cell with vacuum) on 16 vCPUs (AMD EPYC), summing to 21 min.", "r²SCAN+U single point with band energies, 4 runs (spin-polarised): from 25 s (24 atoms, 72 k-points, bands at 1 k-point) to 12 min (120 atoms, 16 k-points, bands at 17 k-points, cell with vacuum) on 16 vCPUs, summing to 22 min.", "r²SCAN+U single point with band energies (24 atoms, 30 k-points, bands at 1 k-point, spin-polarised): 15 s on 4 vCPUs (AMD EPYC).", "HSE06 single point with band energies (24 atoms, 30 k-points, bands at 5 k-points, spin-polarised): 35 s on 16 vCPUs (AMD EPYC).", "HSE06 single point (48 atoms, 8 k-points, spin-polarised, cell with vacuum): 96 min on 16 vCPUs (Intel Xeon).", "HSE06 single point (72 atoms, 6 k-points, spin-polarised, cell with vacuum): 50 min on 32 vCPUs (Intel Xeon).", "HSE06 single point, unfinished (96 atoms, 6 k-points, spin-polarised, cell with vacuum): 7.5 h on 32 vCPUs (Intel Xeon).", "Together these used 316 vCPU-hours.", "These runs were for 3 cuts of its faces together."]}}